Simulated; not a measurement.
{"formula": "Ca2Ir", "space_group": "I4/mcm", "property": "Bader charges", "method": {"name": "r²SCAN, with Bader's analysis of the density", "program": "our DFT code", "known_error": "In our tests on over 100 crystals, our DFT code's and VASP's mean charges of an element differed by 0.01 e in the median, and by about 0.3 e at most, in perchlorates, where our DFT code's match a calculation with all the electrons."}, "notes": ["A Bader charge is not an oxidation state: in a salt it's usually smaller, and in an alloy it also counts how the atoms share the space.", "Our own script averages the atoms' charges, and gives any maximum of the density on a bond between two like atoms of a non-metal or metalloid to those atoms.", "Electrons between the atoms, as in an electride, count as an atom's unless the density has a maximum there.", "The values leave out spin–orbit coupling."], "structure": {"cell": {"a": 6.996, "c": 6.167}, "sites": [["Ca", "8h", 0.187, 0.687, 0], ["Ir", "4a", 0, 0, 0.25]], "relaxed_in": "r²SCAN", "starting_structure": "a calculated one from the Alexandria database"}, "values": {"mean_charges_e": {"Ca": 1.18, "Ir": -2.35}, "mean_basin_volumes_Å3": {"Ca": 16.7, "Ir": 42.0}}, "ground_state": {"method": "r²SCAN", "program": "our DFT code", "energy_above_hull_meV_per_atom": 53, "magnetic_order": "none"}, "run_times": {"this_property": ["Our DFT code, r²SCAN single point with Bader charges (6 atoms, 576 k-points): 12 s on 4 vCPUs (AMD EPYC)."]}}